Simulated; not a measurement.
{"formula": "Cs2Hg6S7", "space_group": "P4_2nm", "property": "the band gap in LAK, TASK, mTASK or HLE17, semilocal stand-ins for a hybrid", "method": {"name": "a meta-GGA made for gaps, starting from the crystal as relaxed in r²SCAN+rVV10", "program": "VASP 6.6.1", "settings": {"functional": "HLE17"}, "run_in": "HLE17", "in_general": "Each meta-GGA is self-consistent on the ground state's structure and magnetic order, without spin–orbit coupling. Against measured gaps, our mean signed errors for s–p semiconductors and for insulators over 4.5 eV were: TASK +0.1 and −0.5 eV, mTASK +0.4 and +0.5, LAK −0.2 and −2.4, HLE17 −0.3 and −1.7, and r²SCAN −0.6 and −2.5. All were low for oxides with empty d shells, and TASK averaged −0.7 in oxides and fluorides. VASP gives the levels, and our own scripts find the band edges. Any check in GPAW calls Libxc through a wrapper of our own for LAK and HLE17, and makes some of its PAW files afresh.", "caveats": ["HLE17's authors scaled its exchange and correlation empirically, partly to match semiconductors' measured band gaps, and this crystal may have been among those used."]}, "structure": {"cell": {"a": 14.006, "c": 4.173}, "sites": [["Cs", "4c", 0.1694, 0.1694, 0], ["Hg", "4c", 0.4014, 0.4014, 0.1083], ["Hg", "8d", 0.0749, 0.652, 0.0085], ["S", "2a", 0, 0, 0.284], ["S", "4c", 0.3163, 0.3163, 0.5061], ["S", "8d", 0.0205, 0.3062, 0.5077]], "relaxed_in": "r²SCAN+rVV10", "starting_structure": "a measured one from the Crystallography Open Database"}, "values": {"band_gap_in_HLE17_in_eV": 1.29, "excess_of_the_least_direct_gap_over_the_band_gap_in_HLE17_in_eV": 0}, "notes_on_the_results": {"notes": ["Band gap in HLE17, by VASP, on the structure that r²SCAN+rVV10 gave: 1.29 eV, direct, at Γ.", "Band gap in r²SCAN+rVV10 itself, by our DFT code in the ground state: 0.97 eV, direct, at Γ."]}, "run_times": {"this_calculation": ["VASP, HLE17 ground state and band-edge search (30 atoms, 20 k-points): 35 min on 16 vCPUs (AMD EPYC)."]}}